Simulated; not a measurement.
{"formula": "C10H8N2O4S", "space_group": "P-1", "property": "relaxed structure and formation energy", "method": {"name": "r²SCAN+rVV10", "program": "dft", "known_error": "On molecular and organic crystals with hydrogen in our tests, none with a Hubbard U, it put 14 formation energies 0.1 eV per atom below their measured enthalpies, and made volumes 5% too small, on average. Its competing phases and elements may have used any of our builds. Put on one zero, their energies agreed within 0.13 meV per atom in nine of ten, but about one magnetic run in fifty ended in another state."}, "notes": ["The hull is built from a list of measured and predicted phases of these elements, in the same method. Most of those were relaxed by a learned potential and then loosely by DFT, which in a few left the potential's cell as it was.", "The formation energy leaves out zero-point energy, which matters with so much hydrogen, and in our tests those of compounds rich in N–H bonds lay 0.06 to 0.19 eV per atom below their measured enthalpies.", "The cohesive energy is relative to free atoms, and not to free molecules.", "An organic compound can lie far above the hull and still keep, since its bonds change only over high barriers.", "The groups are judged by their atoms' distances, and leave out bonds to metals.", "A label such as C1 counts that element's sites, in the structure's order.", "The formation energy is relative to graphite, H₂ molecules, O₂ molecules, N₂ molecules and orthorhombic S₈.", "Our list of phases has no other structure of this formula, so none was compared.", "In a crystal of molecules, the gap in r²SCAN+rVV10 was typically 35 to 45% narrower than by G₀W₀ in our tests."], "values": {"formation_energy_eV_per_atom": -0.304, "energy_above_hull_meV_per_atom": 248, "cohesive_energy_eV_per_atom": 5.1, "band_gap_eV": 2.22, "gap_is_direct": false, "least_direct_gap_eV": 2.3, "density_g_per_cm3": 1.7, "volume_Å3_per_atom": 9.83, "magnetic_order": "none", "covalent_groups_of_non_metals_per_formula_unit": {"C10H7N2": 1, "HSO4": 1}, "dimensions_of_bonding": 0, "is_polar": false, "nearest_neighbours_Å": {"H–O": 1.01, "H–N": 1.05, "C–H": 1.08, "C–N": 1.15, "C–C": 1.37, "O–S": 1.44}, "neighbours": {"C1, C3, C4, C5, C9 and C10": "1 H at 1.08 to 1.09 Å and 2 C at 1.37 to 1.41 Å (C–C–C 118 to 121°)", "C2 and C7": "1 N at 1.34 to 1.36 Å and 2 C at 1.40 to 1.43 Å", "C6": "3 C (1 at 1.40, 1 at 1.41 and 1 at 1.43 Å)", "C8": "1 N at 1.15 Å and 1 C at 1.42 Å (N–C–C 179°)", "H1, H3, H4, H5, H6 and H7": "1 C at 1.08 to 1.09 Å", "H2": "1 N at 1.05 Å, facing 1 O at 1.64 Å (N–H···O 170°)", "H8": "1 O at 1.01 Å, facing 1 O at 1.61 Å (O–H···O 172°)", "O1, O2 and O3": "1 S at 1.44 to 1.47 Å", "O4": "1 H at 1.01 Å and 1 S at 1.59 Å", "N1": "1 H at 1.05 Å and 2 C at 1.34 and 1.36 Å (C–N–C 122°)", "N2": "1 C at 1.15 Å", "S": "4 O at 1.44 to 1.59 Å"}, "lowest_mixture_of_other_formulas": [{"formula": "(NH4)2SO4", "space_group": "Pna2_1", "share_of_atoms": 0.6, "formation_energy_eV_per_atom": -0.92, "structure_is_from": "the Materials Project"}, {"formula": "C", "share_of_atoms": 0.4}], "energy_above_that_mixture_meV_per_atom": 248}, "structure": {"cell": {"a": 6.981, "b": 8.152, "c": 9.946, "alpha": 111.55, "beta": 89.87, "gamma": 109.46}, "sites": [["C", "2i", 0.0195, 0.2485, 0.0685], ["C", "2i", 0.0521, 0.2875, 0.8034], ["C", "2i", 0.1073, 0.8666, 0.1883], ["C", "2i", 0.1228, 0.8835, 0.0562], ["C", "2i", 0.1743, 0.4008, 0.062], ["C", "2i", 0.1949, 0.4251, 0.9284], ["C", "2i", 0.2192, 0.4531, 0.6603], ["C", "2i", 0.2279, 0.4525, 0.5171], ["C", "2i", 0.3468, 0.5792, 0.9135], ["C", "2i", 0.3599, 0.5943, 0.7797], ["H", "2i", -0.0025, 0.7711, 0.8296], ["H", "2i", 0.0294, 0.7949, 0.419], ["H", "2i", 0.2146, 0.9679, 0.2848], ["H", "2i", 0.2458, 0.9988, 0.045], ["H", "2i", 0.2805, 0.505, 0.1582], ["H", "2i", 0.4533, 0.6883, 1.0085], ["H", "2i", 0.4738, 0.7106, 0.7634], ["H", "2i", 0.4855, 0.8148, 0.4312], ["O", "2i", 0.1533, 0.9444, 0.5803], ["O", "2i", 0.3339, 0.0345, 0.8209], ["O", "2i", 0.4597, 0.8721, 0.6016], ["O", "2i", 0.4857, 0.201, 0.6711], ["N", "2i", 0.0713, 0.3083, 0.6744], ["N", "2i", 0.2374, 0.4513, 0.4009], ["S", "2i", 0.349, 0.0007, 0.6691]], "relaxed_in": "r²SCAN+rVV10", "before_relaxation": {"source": "a measured one from the Crystallography Open Database", "space_group": "P-1", "cell": {"a": 7.215, "b": 8.233, "c": 9.999, "alpha": 110.62, "beta": 90.98, "gamma": 110.79}, "sites": [["C", "2i", 0.0161, 0.2496, 0.0697], ["C", "2i", 0.0498, 0.2853, 0.8046], ["C", "2i", 0.1097, 0.8689, 0.1881], ["C", "2i", 0.1264, 0.8848, 0.0561], ["C", "2i", 0.1693, 0.3999, 0.0632], ["C", "2i", 0.1915, 0.4236, 0.9298], ["C", "2i", 0.2188, 0.4485, 0.6622], ["C", "2i", 0.2297, 0.4459, 0.5172], ["C", "2i", 0.3438, 0.5775, 0.9151], ["C", "2i", 0.3587, 0.5909, 0.7818], ["H", "2i", 0.007, 0.774, 0.843], ["H", "2i", 0.026, 0.789, 0.411], ["H", "2i", 0.195, 0.96, 0.27], ["H", "2i", 0.234, 0.992, 0.053], ["H", "2i", 0.267, 0.498, 0.148], ["H", "2i", 0.433, 0.672, 0.999], ["H", "2i", 0.464, 0.696, 0.767], ["H", "2i", 0.495, 0.814, 0.402], ["O", "2i", 0.155, 0.9505, 0.5773], ["O", "2i", 0.3322, 0.0416, 0.8168], ["O", "2i", 0.4439, 0.8742, 0.6034], ["O", "2i", 0.4851, 0.1999, 0.6655], ["N", "2i", 0.0709, 0.3044, 0.6749], ["N", "2i", 0.2421, 0.4421, 0.4025], ["S", "2i", 0.3455, 0.0045, 0.6664]]}}, "measured": ["Measured at 100 K: a = 7.215 Å, b = 8.233 Å, c = 9.999 Å, α = 110.62°, β = 90.98° and γ = 110.79° (Loh et al., Acta Crystallographica E, 2010; COD 2227548). The relaxed volume is 4.1% smaller. In the measured cell, the relaxed fractional coordinates put every atom but H within 0.13 Å of its measured place, and every H within 0.30 Å. A measured place of H is often rough, above all where it was found with X-rays, which hardly see H and put it too near the atom that it is bonded to."], "notes_on_the_results": {"notes": ["DFT reaches this structure both by itself and after a learned potential has taken the relaxation's first steps. No distortion of lower symmetry was looked for, except any that an order of spins or orbitals brings, so the crystal may be unstable against one.", "The strongest bonds, judged by their lengths, form separate C₁₀H₇N₂ and HSO₄ groups, and the shortest contact between those is H–O at 1.61 Å. That joins two of one kind of part, and not parts of different kinds. Between atoms other than H it is O–O at 2.61 Å.", "No moments survive from a start with parallel spins.", "The band gap is indirect, from Γ to the zone-boundary point k = (0.5, 0, 0). The least direct gap lies at the zone-boundary point k = (0, 0, 0.5). Here k is in the reciprocal axes of the conventional cell."]}, "run_times": {"relaxation_and_ground_state": ["The learned potential PET-MAD, first guess at the structure, which DFT may not use (50 atoms): 21 s on 4 vCPUs (Intel Xeon).", "r²SCAN+rVV10 single point, 2 runs (50 atoms, spin-polarised): 15 s (3×3×3 k-mesh) and 17 s (24 k-points) on 16 vCPUs (AMD EPYC).", "r²SCAN+rVV10 relaxation, 5 runs (50 atoms): from 15 s (24 k-points, 3 steps) to 35 s (3×3×3 k-mesh, 13 steps) on 16 vCPUs (AMD EPYC), summing to 1.8 min.", "r²SCAN+rVV10 single point with band energies, 3 runs (50 atoms, 24 k-points): from 11 s (bands at 37 k-points) to 28 s (bands at 107 k-points) on 16 vCPUs (AMD EPYC), summing to 50 s.", "Together these used 53 vCPU-minutes."]}}